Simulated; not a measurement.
{"formula": "CsNa2Sn2Cl7", "space_group": "Imm2", "property": "electric field gradients and quadrupole couplings", "method": {"name": "r²SCAN+rVV10", "program": "dft", "known_error": "In our tests on 74 crystals, 83 quadrupole couplings of various elements lay typically 10% from the measured ones, and within 25% four times in five, though small ones can be far off."}, "notes": ["The gradients are for atoms at rest. Vzz is the tensor's principal value of largest size. A coupling is the size of eQVzz/h, for the isotope's tabulated quadrupole moment Q (Stone, IAEA, INDC(NDS)-0833, 2021). A site's number counts its element's sites in the structure's order.", "Spin–orbit coupling is left out, which can move the gradients at and beside Sn. In our tests it moved some heavy elements' by next to nothing, and Bi's in Bi₂Se₃ by over half.", "The remaining notes are on the crystal's structure and ground state.", "The gap of a halide in r²SCAN+rVV10 is typically 25 to 35% too narrow, by our tests.", "With spin–orbit coupling a gap in r²SCAN+rVV10 is usually too narrow, so it needn't be nearer the real one than the gap without."], "values": {"sites": {"Cs": {"Vzz_1e21_V_per_m2": -1.5, "asymmetry": 0.28, "isotope": "133Cs", "quadrupole_coupling_size_MHz": 0.124, "highest_NQR_line_MHz": 0.026}, "Na": {"Vzz_1e21_V_per_m2": 0.26, "asymmetry": 0.66, "isotope": "23Na", "quadrupole_coupling_size_MHz": 0.659, "highest_NQR_line_MHz": 0.353}, "Sn": {"Vzz_1e21_V_per_m2": -5.83, "asymmetry": 0.01}, "Cl1": {"Vzz_1e21_V_per_m2": 10.9, "asymmetry": 0.01, "Vzz_axis": "along b (towards a neighbouring Sn)", "isotope": "35Cl", "quadrupole_coupling_size_MHz": 21.6, "highest_NQR_line_MHz": 10.8}, "Cl2": {"Vzz_1e21_V_per_m2": 10.3, "asymmetry": 0.34, "Vzz_axis": "along a (towards a neighbouring Sn)", "isotope": "35Cl", "quadrupole_coupling_size_MHz": 20.3, "highest_NQR_line_MHz": 10.4}, "Cl3": {"Vzz_1e21_V_per_m2": 1.76, "asymmetry": 0.11, "Vzz_axis": "towards a neighbouring Sn", "isotope": "35Cl", "quadrupole_coupling_size_MHz": 3.48, "highest_NQR_line_MHz": 1.74}, "Cl4": {"Vzz_1e21_V_per_m2": 10.8, "asymmetry": 0.3, "Vzz_axis": "along c (towards a neighbouring Sn)", "isotope": "35Cl", "quadrupole_coupling_size_MHz": 21.4, "highest_NQR_line_MHz": 10.9}}}, "structure": {"cell": {"a": 5.564, "b": 21.985, "c": 5.651}, "sites": [["Cs", "2a", 0, 0, 0], ["Na", "4d", 0, 0.251, 0.4768], ["Sn", "4d", 0, 0.3766, 0.997], ["Cl", "2b", 0, 0.5, 1.0073], ["Cl", "4d", 0, 0.1207, 0.4818], ["Cl", "4d", 0, 0.2466, 0.9727], ["Cl", "4d", 0, 0.3814, 0.5398]], "relaxed_in": "r²SCAN+rVV10", "starting_structure": "a calculated one from the Alexandria database"}, "ground_state": {"method": "r²SCAN+rVV10", "program": "dft", "energy_above_hull_meV_per_atom": 40, "magnetic_order": "none"}, "notes_on_the_results": {"notes": ["By Löwdin's projections, Cl1's p orbital along the axis of Vzz holds 1.66 electrons, and the two across it 1.90 each on average; Cl2's p orbital along the axis of Vzz holds 1.68 electrons, and the two across it 1.91 each on average; Cl4's p orbital along the axis of Vzz holds 1.67 electrons, and the two across it 1.91 each on average. These counts move charge from anions to cations, so they compare only between sites with like neighbours, and to about 0.03 electron. In our tests such counts followed large changes of a gradient, but not always those of about 10%."]}, "run_times": {"this_property": ["r²SCAN+rVV10 single point with electric field gradients (12 atoms, 147 k-points): 58 s on 4 vCPUs (Intel Xeon).", "r²SCAN+rVV10 single point (12 atoms, 147 k-points): 75 s on 4 vCPUs (Intel Xeon).", "Together these used 8.9 vCPU-minutes."]}}